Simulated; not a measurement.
{"formula": "ScHfZn4", "space_group": "F-43m", "property": "plasma frequency and Fermi velocity", "method": {"name": "r²SCAN", "program": "The DFT code and BoltzTraP2 26.3.1", "known_error": "In our tests on 28 metals, its plasma frequencies missed the measured ones by 13% in the median and were mostly too high, most of all in the magnets Fe and FeSn, at 1.7 and 2.6 times the measured."}, "notes": ["BoltzTraP2 interpolated the bands from 195 irreducible k-points. The sums over the Fermi surface are at 300 K, without spin–orbit coupling. The plasma frequency is Drude's, unscreened. All electrons are taken to have one mean free path λ, which isn't calculated. Correlations that make electrons heavier are left out.", "These are the figures of the magnetic order that is given, and can change much with that order.", "The remaining notes are on the crystal's structure and ground state.", "r²SCAN can give a metal moments that are too large, or that the real one lacks, and can choose the wrong order."], "structure": {"cell": {"a": 7.318}, "sites": [["Sc", "4a", 0, 0, 0], ["Hf", "4c", 0.25, 0.25, 0.25], ["Zn", "16e", 0.6247, 0.6247, 0.6247]], "relaxed_in": "r²SCAN", "starting_structure": "a calculated one from the Alexandria database"}, "values": {"plasma_frequency_eV": 4.16, "rms_fermi_velocity_1e5_m_per_s": 4.6, "resistivity_times_mean_free_path_1e-16_ohm_m2": 14.2, "spin_polarisation_of_current_percent": -1}, "ground_state": {"method": "r²SCAN", "program": "dft", "energy_above_hull_meV_per_atom": 41, "magnetic_order": "ferromagnetic"}, "notes_on_the_results": {"notes": ["The mean plasma frequency is 2.92 eV for the majority spin and 2.96 eV for the minority spin, which add in squares. In these sums the two spins have 0.34 and 0.17 states per eV and atom, with root-mean-square velocities of 3.96 and 5.66 × 10⁵ m/s. With one relaxation time, the current's spin polarisation is 1%, in favour of the minority spin."]}, "run_times": {"this_property": ["r²SCAN single point with band energies, 2 runs (6 atoms, 1,024 k-points, spin-polarised): 55 s (bands at 84 k-points) and 56 s (bands at 35 k-points) on 4 vCPUs (Intel Xeon).", "r²SCAN single point with band energies, 3 runs (6 atoms, 1,024 k-points, spin-polarised): from 15 s to 47 s (both of those: bands at 320 k-points) on 16 vCPUs, summing to 95 s.", "BoltzTraP2, band interpolation and Boltzmann transport, 3 runs (6 atoms): from 11 s (10 bands, 84 irreducible k-points) to 14 s (11 bands, 195 irreducible k-points) on 4 vCPUs (AMD EPYC), summing to 37 s.", "Together these used 35 vCPU-minutes."]}}